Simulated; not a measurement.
{"formula": "Sc2Fe3Co", "space_group": "R-3m", "property": "magnetocrystalline anisotropy and orbital moments", "method": {"name": "r²SCAN with spin–orbit coupling, in the projected form, by second variation, summed by tetrahedra, without the spins' canting", "program": "dft", "known_error": "On 20 ferromagnetic metals in our tests, given their measured structures and orders, it had the measured easy direction for 16 and the anisotropy constant within a factor of two for 10, but another order can reverse its sign. r²SCAN has no unique form for spins that can tilt. On 60 random magnets with small cells, in the DFT code but with smearing, older PAW data and coarser k-meshes, the spin–orbit part in its multicollinear form, which we trust less, differed from the projected form's by a median of 21%, and had the other sign for 6."}, "notes": ["The anisotropy is for 0 K, and includes the dipolar energy. We haven't tested the orbital moments against measurements.", "The remaining notes are on the crystal's structure and ground state.", "r²SCAN can give a metal moments that are too large, or that the real one lacks, and can choose the wrong order."], "caution": "Some of these results are doubtful; see the notes after them.", "structure": {"cell": {"a": 4.996, "c": 12.058}, "sites": [["Sc", "6c", 0, 0, 0.3748], ["Fe", "9d", 0.5, 0, 0.5], ["Co", "3a", 0, 0, 0]], "relaxed_in": "r²SCAN", "starting_structure": "a calculated one from the Alexandria database"}, "values": {"anisotropy_constant_MJ_per_m3": 0.044, "anisotropy_energy_meV_per_magnetic_atom": 0.0059, "easy_axis": "c", "direction_is_clear_of_the_k_point_error": false, "spin_magnetisation_T": 0.91, "orbital_moments_μB": {"spins along c": {"Sc": -0.007, "Fe": 0.046, "Co": 0.059}, "spins along a": {"Sc": -0.005, "Fe": 0.043, "Co": 0.064}}}, "ground_state": {"method": "r²SCAN", "program": "dft", "energy_above_hull_meV_per_atom": 0, "magnetic_order": "ferrimagnetic"}, "notes_on_the_results": {"notes": ["Spin–orbit coupling is added to the collinear state by second variation. In r²SCAN the spin moments within atomic spheres are Sc −0.65, Fe 2.63, Co 1.69 μB. The magnetic atoms are taken to be those of Fe and Co.", "The easy axis comes out as c. Spins at right angles to it, along a, cost 0.0059 meV per magnetic atom more, so K = 0.044 MJ/m³, to within about 0.031 from the k-points and how they are summed. K is too near its error, so which direction is easier isn't settled.", "In meV per magnetic atom, the energy along a less that along c is made of +0.0164 from spin–orbit coupling in second variation with smearing, +0.0076 from removing the smearing and −0.0181 from the dipolar fields between the atoms (without a sample's shape). Half the change in each element's spin–orbit energy is Sc +0.0064, Fe +0.0862, Co −0.0766. That splits what two elements cause together equally between them, and would add up to the first part if second order were exact.", "Orbital moments are means over a site's atoms, projected on orthogonalised (Löwdin) atomic orbitals, in second variation, and positive where parallel to the atom's spin.", "The anisotropy field 2|K|/M would be 0.120 T and the hardness 0.26, but no field, magnetic hardness or energy product is given as a value, since K's sign isn't settled.", "The elements' parts nearly cancel, so second variation may be far off a self-consistent result.", "The dipolar part is summed over the spin density of the run without spin–orbit coupling. It leaves out each atom's field on itself, taking an atom to be all the points that lie nearest to it. With touching spheres as the atoms, it would be −0.0179 meV per magnetic atom, in place of −0.0181.", "In its projected form, r²SCAN sees the spin density only along the direction that is being tested, so a tilt of the spins away from that direction has no exchange field. Symmetry lets the spins cant when they lie along some of these directions. The projected form leaves out the energy of that canting, which can exceed the whole anisotropy, and reverse its sign.", "The finest k-mesh has 3,456 points. The directions' energies are summed on it by tetrahedra, which have no smearing but converge more slowly with the k-mesh. The density, the spin and orbital moments and the elements' shares have a Gaussian smearing of 0.1 eV. The PAW data and the cutoff, of 561 eV, are the defaults of the DFT code."]}, "run_times": {"this_property": ["r²SCAN single point (6 atoms, 432 k-points, spin-polarised): 31 s on 4 vCPUs (Intel Xeon).", "NumPy and SciPy, dipolar sum over the spin density: 7 s on 4 vCPUs (Intel Xeon).", "r²SCAN single point with force-theorem magnetic anisotropy, continued from the converged state (6 atoms, 432 k-points, 3,456-point k-mesh for the non-self-consistent bands, spin-polarised): 4.8 min on 4 vCPUs (Intel Xeon).", "Together these used 22 vCPU-minutes."]}}